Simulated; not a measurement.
{"formula": "BaSr3O4", "space_group": "Pm-3m", "property": "infrared spectrum", "method": {"name": "r²SCAN, from the harmonic vibrations at Γ and the Born charges", "program": "dft", "known_error": "In our tests of r²SCAN on 200 measured infrared and Raman lines of 41 crystals, half of the frequencies were within 1.6% and nine in ten within 7%, soft ones worst, but no intensity was compared with a measurement."}, "notes": ["Only a few kinds of bond are examined in naming a mode's motion, so it may also stretch others.", "The lines are at their harmonic, transverse frequencies. Stability away from Γ wasn't calculated. Intensities are areas, averaged over directions and for a mole of the formula as it's written. A relative one has the largest as 100, and is null where symmetry forbids the line. Only the main shares of the kinetic energy are given.", "The remaining notes are on the crystal's structure and ground state.", "The gap in r²SCAN is typically 20 to 30% too narrow, by our tests."], "caution": "The crystal's structure or ground state is in some doubt; see the notes after the results.", "structure": {"cell": {"a": 5.272}, "sites": [["Ba", "1a", 0, 0, 0], ["Sr", "3c", 0, 0.5, 0.5], ["O", "1b", 0.5, 0.5, 0.5], ["O", "3d", 0.5, 0, 0]], "relaxed_in": "r²SCAN", "starting_structure": "a calculated one from the Materials Project"}, "values": {"infrared_active_lines": 5, "strongest_line_cm-1": 145, "its_intensity_km_per_mol": 3162, "total_intensity_km_per_mol": 5311, "highest_polar_longitudinal_frequency_cm-1": 461, "lines": [{"frequency_cm-1": 87, "symmetry": "T1u", "relative_intensity": 13, "raman_active": false, "kinetic_energy": "Ba 43%, Sr 35%, O 22%"}, {"frequency_cm-1": 119, "symmetry": "T2u", "relative_intensity": null, "raman_active": false, "kinetic_energy": "Sr 99%"}, {"frequency_cm-1": 145, "symmetry": "T1u", "relative_intensity": 100, "raman_active": false, "kinetic_energy": "O 60%, Sr 32%", "motion": "stretches Sr–O"}, {"frequency_cm-1": 157, "symmetry": "T2u", "relative_intensity": null, "raman_active": false, "kinetic_energy": "O 99%", "motion": "stretches Sr–O"}, {"frequency_cm-1": 163, "symmetry": "T1u", "relative_intensity": 13, "raman_active": false, "kinetic_energy": "Sr 67%, O 22%"}, {"frequency_cm-1": 254, "symmetry": "T1u", "relative_intensity": 6, "raman_active": false, "kinetic_energy": "O 88%"}, {"frequency_cm-1": 304, "symmetry": "T1u", "relative_intensity": 36, "raman_active": false, "kinetic_energy": "O 94%", "motion": "stretches Ba–O"}]}, "ground_state": {"method": "r²SCAN", "program": "dft", "energy_above_hull_meV_per_atom": 43, "magnetic_order": "none"}, "notes_on_the_results": {"notes": ["By symmetry, the optical modes are 5T1u, seen in infrared spectra alone; and 2T2u, seen in neither.", "The Born charges, as means over directions and each element's atoms, are 2.69 for Ba, 2.42 for Sr and −2.49 for O. A flat surface's strongest phonon polariton, at which the permittivity is −1, lies at 422 cm⁻¹.", "The remaining notes are on the crystal's structure and ground state.", "Another structure of this formula, one from Alexandria in space group Cmmm, lies 17 meV per atom below the crystal."]}, "run_times": {"this_property": ["r²SCAN DFPT Γ-point phonons, permittivity and Born charges with their ground state (8 atoms, 5×5×5 k-mesh, further k-points of its own for the field's response): 18 s on 16 vCPUs (AMD EPYC)."]}}